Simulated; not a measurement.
{"formula": "Ca3PN", "space_group": "Pnma", "property": "large polarons", "method": {"name": "r²SCAN, by Fröhlich's model and Feynman's solution of it, from the band masses, the Born charges and the vibrations at Γ", "program": "dft", "known_error": "In our tests on six simple semiconductors and halides, the electrons' coupling lay within 20% of the value that follows from measurements in five (listed by Devreese, arXiv:cond-mat/0004497) and was half of it in CuCl (whose measured phonon we took from memory), and holes, edges of d or f bands and compounds of Pb, Bi or Po weren't tested."}, "notes": ["Masses are in electron masses, at the polar phonons' energy from each band edge, and α is the Fröhlich coupling. The model leaves out short-range forces, which can trap a carrier whatever its α.", "The remaining notes are on the crystal's structure and ground state.", "The gap in r²SCAN is typically 20 to 30% too narrow, by our tests."], "values": {"electron_frohlich_coupling": 1.34, "electron_polaron_binding_meV": 63, "electron_polaron_mass_m_e": 0.72, "hole_frohlich_coupling": 1.52, "hole_polaron_binding_meV": 72, "hole_polaron_mass_m_e": 1.1, "mean_longitudinal_polar_phonon_meV": 46}, "structure": {"cell": {"a": 6.701, "b": 9.403, "c": 6.616}, "sites": [["Ca", "4c", 0.0183, 0.25, 0.0653], ["Ca", "8d", 0.2089, 0.0345, 0.7087], ["P", "4c", 0.4628, 0.25, 0.9929], ["N", "4a", 0, 0, 0]], "relaxed_in": "r²SCAN", "starting_structure": "a guess, made by putting other elements into another crystal's structure, and relaxing or resizing it with learned potentials"}, "ground_state": {"method": "r²SCAN", "program": "dft", "energy_above_hull_meV_per_atom": 0, "magnetic_order": "none"}, "notes_on_the_results": {"notes": ["ε∞ is 6.68 and ε₀ is 21.5, and 1/ε∞ − 1/ε₀, as a mean over directions, is 0.103. The longitudinal polar modes that screen most lie between 27 and 60 meV.", "Electrons, at Γ: the conductivity mass is 0.55, and α uses ⟨√m⟩² = 0.56. Summed over the polar modes, α is 1.34, and with a mean phonon of 46 meV the length √(ħ/2mω) is 12.2 Å. The polaron is bound by 63.3 meV, and its mass is 0.72.", "Holes, at Γ: the conductivity mass is 0.82, and α uses ⟨√m⟩² = 0.71, over 3 bands. Summed over the polar modes, α is 1.52, and with a mean phonon of 46 meV the length √(ħ/2mω) is 10.8 Å. The polaron is bound by 71.6 meV, and its mass is 1.1. The bands' mixing, which is left out, would make the polaron heavier. By direction and band, the masses run from about 0.33 to 1.1 or more, so one mass stands for them only roughly.", "Each band within 0.12 eV of an edge is calculated out to 0.4 Å⁻¹ from it, and interpolated smoothly between the calculated directions. The conductivity mass is from the carriers' mean squared speed in those bands, by Boltzmann's weights. Their kT is set to two fifths of the phonons' energy, so that a parabolic band's current would be carried at that energy.", "For the coupling and the range of masses, a band is taken as a parabola in each direction, which understates α and the polaron's mass where it flattens further out. Where it doesn't reach the phonons' energy, the parabola is fitted where it comes nearest to that, and is rough. In the coupling, a split-off band counts by its Boltzmann factor at 300 K, or is left out if it's over 0.04 eV away and flat in some direction. A polaron's mass is the conductivity mass times the factor that Feynman's whole solution gives for the ellipsoid that best fits its band."]}, "run_times": {"this_property": ["r²SCAN DFPT Γ-point phonons, permittivity and Born charges with their ground state (20 atoms, 36 k-points, further k-points of its own for the field's response): 91 s on 16 vCPUs (Intel Xeon).", "r²SCAN single point with band energies (20 atoms, 24 k-points, bands at 56 k-points): 17 s on 16 vCPUs (Intel Xeon).", "Together these used 29 vCPU-minutes."]}}